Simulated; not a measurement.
{"formula": "Ba3MgNb2O9", "space_group": "P-3m1", "property": "relaxed structure and ground state", "method": {"name": "PBE+D3", "program": "dft", "in_general": "The crystal is relaxed with density functional theory in a plane-wave PAW code, using PBE+D3, with spin. That is PBE, a GGA functional, with the D3(BJ) correction for dispersion forces. DFT starts from a learned potential's guess (PET-MAD or PET-OMat) where that lies near the starting structure, and from the starting structure too where the guess goes far. A few collinear magnetic orders are tried wherever a moment survives, and the relaxation keeps the starting symmetry unless such an order lowers it. All this is at 0 K, for perfectly ordered crystals, without zero-point energy, spin–orbit coupling or a Hubbard U."}, "structure": {"cell": {"a": 5.781, "c": 7.095}, "sites": [["Ba", "1a", 0, 0, 0], ["Ba", "2d", "1/3", "2/3", 0.3328], ["Mg", "1b", 0, 0, 0.5], ["Nb", "2d", "1/3", "2/3", 0.8209], ["O", "3e", 0.5, 0, 0], ["O", "6i", 0.1713, 0.8287, 0.6739]], "relaxed_in": "PBE+D3", "starting_structure": "a measured one from the Crystallography Open Database", "before_relaxation": {"space_group": "P-3m1", "cell": {"a": 5.775, "c": 7.088}, "sites": [["Ba", "1a", 0, 0, 0], ["Ba", "2d", "1/3", "2/3", 0.3319], ["Mg", "1b", 0, 0, 0.5], ["Nb", "2d", "1/3", "2/3", 0.8208], ["O", "3e", 0.5, 0, 0], ["O", "6i", 0.1706, 0.8294, 0.6743]]}}, "values": {"volume_Å3_per_atom": 13.69, "density_g_per_cm3": 6.19, "formation_energy_eV_per_atom": -3.01, "band_gap_eV": 2.87, "least_direct_gap_eV": 3.06, "magnetic_order": "none"}, "measured": ["Measured at an unlisted temperature: a = 5.775 Å and c = 7.088 Å (Lufaso, Chemistry of Materials, 2004; COD 4000398). The relaxed volume is 0.3% larger. In the measured cell, the relaxed fractional coordinates put every atom within 0.01 Å of its measured place."], "notes_on_the_results": {"notes": ["Relaxed Ba₃MgNb₂O₉: space group P-3m1, 15 atoms in the primitive cell, 13.69 Å³ per atom, 6.19 g/cm³", "Neighbours: Ba1 has 12 O (6 at 2.88 and 6 at 2.89 Å) [BaO₁₂ cuboctahedron]. Ba2 has 12 O (9 at 2.89 and 3 at 2.91 Å) [BaO₁₂ cuboctahedron]. Mg has 6 O at 2.11 Å [MgO₆ octahedron]. Nb has 6 O (3 at 1.93 and 3 at 2.10 Å) [NbO₆ octahedron, angles 87 to 94°]. O1 has 2 Nb at 2.10 Å (180° apart) and 4 Ba at 2.89 Å. O2 has 1 Nb at 1.93 Å, 1 Mg at 2.11 Å and 4 Ba (1 at 2.88, 2 at 2.89 and 1 at 2.91 Å). The shortest Ba–Nb distance is 3.46 Å and Ba–Mg 3.54 Å.", "Formation energy: −3.010 eV per atom, from bcc Ba (space group Im-3m), hcp Mg (space group P6_3/mmc), bcc Nb (space group Im-3m) and O₂ molecules.", "Magnetism: no moments survive from a start with parallel spins.", "Band gap (PBE+D3): 2.87 eV, indirect, from A to Γ. The least direct gap is 3.06 eV, at a point near k = (0, 0, 0.1). Here k is in the reciprocal axes of the conventional cell."]}, "run_times": {"this_calculation": ["PBE+D3 single point, 2 runs (15 atoms): 9 s (243 k-points) and 10 s (4×4×4 k-mesh, spin-polarised) on 4 vCPUs (Intel Xeon).", "PBE+D3 relaxation (15 atoms, 4×4×4 k-mesh, 5 steps): 12 s on 4 vCPUs (Intel Xeon).", "PBE+D3 single point with band energies, 3 runs (15 atoms, 4×4×4 k-mesh): from 8 s (bands at 7 k-points) to 10 s (bands at 39 k-points) on 4 vCPUs (Intel Xeon), summing to 26 s.", "s-dftd3, D3 dispersion energies at several volumes (15 atoms): 1 s on 4 vCPUs (Intel Xeon).", "Together these used 3.9 vCPU-minutes."]}}